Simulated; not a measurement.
{"formula": "Rb2SrCeO4", "space_group": "P2/m", "property": "orbital make-up of the electronic states", "method": {"name": "r²SCAN, with Löwdin's projections of the states", "program": "our DFT code", "known_error": "In our tests on 61 crystals, our DFT code and VASP agreed within 0.05 eV on a centre and 1 point on a share nine times in ten, but another choice of orbitals often changes a share by 10 to 60% of itself, and typically moves a centre by 0.1 eV, or by 0.3 for an early metal's d and 0.7 for a metal's p."}, "notes": ["Our DFT code projects the states on free atoms' orbitals, made orthogonal by Löwdin's method, and our own script averages over energy, so counts and shares are approximate.", "A shell's centre is the mean energy of the middle 80% of its filled states, over all its element's atoms, and its marks are the means around their 10% and 90% points. Its count includes its share of the bonds, so a formally empty shell has one too.", "What a shell has below the lowest energy that is counted, as in the 2s bands of N, O and F, is left out, so its count can be short.", "Energies are from the valence-band top, and states are counted down to −12 eV, or −17 for Rb 4p. A shell may have gaps between its marks, so its centre is a mean and needn't be a level. Weight in a distant band can pull a mark far out, and the centre too.", "The shares of the highest filled and the lowest empty state are means over any states that are degenerate with them. Those within 0.3 eV can differ, since a flatter band nearby can outweigh that state.", "The rest of the states lies in shells that aren't named, such as most elements' outer s, or in no orbital, as between the atoms. Most metals' empty p shells aren't projected on, so their neighbours' counts and shares take in part of that weight.", "The empty d shell of Sr is projected on for the shares, and not for the counts.", "The d shells of Sr and Ce are wide enough to take in part of the neighbours' states, so their weight in the filled states can be too high.", "These states are calculated without spin–orbit coupling, which would split Ce 4f and Rb 4p.", "The remaining notes are on the crystal's structure and ground state.", "The gap in r²SCAN is typically 20 to 30% too narrow, by our tests."], "structure": {"cell": {"a": 6.315, "b": 3.662, "c": 6.833, "beta": 108.12}, "sites": [["Rb", "1a", 0, 0, 0], ["Rb", "1e", 0.5, 0.5, 0], ["Sr", "1f", 0, 0.5, 0.5], ["Ce", "1g", 0.5, 0, 0.5], ["O", "2m", 0.2646, 0, 0.6787], ["O", "2n", 0.2931, 0.5, 0.3172]], "relaxed_in": "r²SCAN", "starting_structure": "a calculated one from the Alexandria database"}, "values": {"filled_shells": {"Rb 4p": {"electrons_per_atom": 5.9, "centre_eV": -10.18, "lower_mark_eV": -10.9, "upper_mark_eV": -9.5}, "Ce 5d": {"electrons_per_atom": 1.5, "centre_eV": -1.75, "lower_mark_eV": -2.2, "upper_mark_eV": -0.9}, "Ce 4f": {"electrons_per_atom": 0.9, "centre_eV": -0.66, "lower_mark_eV": -1.3, "upper_mark_eV": -0.2}, "O 2p": {"electrons_per_atom": 5.0, "centre_eV": -1.05, "lower_mark_eV": -2.0, "upper_mark_eV": -0.3}}, "shares_within_0.3_eV_of_the_valence_band_top_percent": {"O 2p": 83, "Ce 4f": 8, "Sr 4d": 2, "the rest": 7}, "shares_within_0.3_eV_of_the_conduction_band_bottom_percent": {"Ce 4f": 98, "O 2p": 1, "the rest": 1}, "shares_of_the_highest_filled_state_percent": {"O 2p": 83, "Ce 4f": 8, "the rest": 9}, "shares_of_the_lowest_empty_state_percent": {"Ce 4f": 98, "Sr 4d": 1, "the rest": 1}}, "ground_state": {"method": "r²SCAN", "program": "our DFT code", "energy_above_hull_meV_per_atom": 0, "magnetic_order": "none"}, "notes_on_the_results": {"notes": ["The highest energy at which Rb 4p holds most of the states is −9.37 eV, and the next band begins 6.75 eV above that."]}, "run_times": {"this_property": ["Our DFT code, r²SCAN single point with density of states, 2 runs (8 atoms, 112 k-points, 1,215-point k-mesh for the density of states): 10 to 11 s each on 16 vCPUs (AMD EPYC).", "Of these, the runs added for the analysis of the shells (methods run: r²SCAN) used 2.7 vCPU-minutes.", "Of these, the runs added for the analysis of the band edges (methods run: r²SCAN) used 2.9 vCPU-minutes.", "A calculation may also rest on runs that weren't added for it."]}}